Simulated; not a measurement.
{"formula": "Y4GaI5", "space_group": "C2/m", "property": "optical response and colour of a metal", "method": {"name": "r²SCAN+rVV10", "program": "dft", "known_error": "In our tests on 21 metals, its reflectance near 633 nm missed the measured one by 4 percentage points in the median, but by 19 to 28 in copper, TiN and AuAl₂, and in an earlier test by 38 in VN."}, "notes": ["The spectrum is that of independent particles, without local fields or spin–orbit coupling. The free electrons' damping isn't calculated, but taken as 0.1 eV. The transitions between bands are smeared by 0.1 eV, and their lifetimes, which would smooth peaks and dips, are left out.", "A reflectance is a flat surface's at normal incidence, and the colour is that of its mirror reflection in daylight. They and ε are means over polarisations. The film is free-standing and has that mean ε, and the sunlight is AM1.5G. The sphere is far smaller than the wavelength, and a value for a range is a mean over photon energy. The dip is the lowest clear local minimum from 390 to 750 nm, and its place is only rough.", "The lowest plasmon is taken as the first energy at which ε₁ rises through zero with an ε₂ under 2, or under 5 if that zero is sharp. The strongest peak of energy loss can lie far higher. Over 8 eV ε₁ often grazes zero, so the plasmon can be many eV wide, and another zero could have counted. Its energy hasn't been tested against measurement."], "values": {"unscreened_plasma_energy_of_free_electrons_eV": 2.13, "least_unscreened_plasma_energy_over_polarisations_eV": 1.06, "polarisation_of_plasmon_and_onset": "in the direction in which the crystal conducts best", "lowest_plasmon_eV": 15.32, "interband_onset_eV": null, "reflectance_percent": {"450 nm": 21, "550 nm": 22, "633 nm": 27, "650 nm": 28}, "permittivity_at_633_nm": {"ε1": 4.2, "ε2": 6.3}, "dip_in_reflectance": {"wavelength_nm": 500, "reflectance_percent": 19}, "interband_ε2": {"0.5 eV": 1.7, "0.75 eV": 0.87, "1 eV": 1.4, "1.25 eV": 4.3, "1.5 eV": 7.2, "2 eV": 6.1, "3 eV": 4.9, "5 eV": 2.8}, "colour_CIELAB": {"L*": 55, "a*": 7, "b*": 3, "C*": 8}, "sunlight_absorbed_by_an_opaque_piece_percent": 71, "daylight_through_a_10_nm_film_percent": 62, "width_of_hyperbolic_range_eV": 0.52, "absorption_of_a_small_sphere_in_water_um2_per_um3": {"400 to 700 nm": 14, "700 to 1350 nm": 8.1}, "mean_interband_ε2_from_800_to_2500_nm": 2.8}, "structure": {"cell": {"a": 18.887, "b": 4.201, "c": 8.666, "beta": 102.89}, "sites": [["Y", "4i", 0.1488, 0, 0.0763], ["Y", "4i", 0.4992, 0, 0.7839], ["Ga", "2a", 0, 0, 0], ["I", "2c", 0, 0, 0.5], ["I", "4i", 0.3273, 0, 0.1757], ["I", "4i", 0.3305, 0, 0.6561]], "relaxed_in": "r²SCAN+rVV10", "starting_structure": "a calculated one from the Alexandria database"}, "ground_state": {"method": "r²SCAN+rVV10", "program": "dft", "energy_above_hull_meV_per_atom": 4, "magnetic_order": "none"}, "notes_on_the_results": {"notes": ["The free electrons' plasma energy is 2.13 eV (3.2 along b, 1.5 at 17° from a and 1.1 at 30° from c). The plasmon is given for light polarised in the direction in which the crystal conducts best. That polarisation's ε₁ first rises through zero at 1.17 eV, but with an ε₂ of 2.7 that is too damped to count as a plasmon. With such a loss a zero counts only if its width is under a fifth of its energy, and this one's width is 0.60 eV. The lowest zero that is sharp, or has little loss, is the plasmon at 15.32 eV.", "Up to 8 eV, the mean ε₂ of the transitions between bands has local peaks of 7.8 at 1.6 eV, 4.8 at 3.0 eV, 4.9 at 4.4 eV and 8.1 at 6.3 eV. For light polarised in the direction in which the crystal conducts best, the ε₂ of the transitions between bands is already over 1 at 0.3 eV, the lowest energy that is looked at, so no onset is given. But it falls under 1 higher up. Counting only energies below 5 eV, it stays there longest from 0.46 eV, and that stretch ends at 0.76 eV. A clear window, in which it stays under 1 just above the plasmon, is looked for only where the plasmon lies under 5 eV.", "At 633 nm, by axis, ε is 2.1 + 6.7i nearly perpendicular to the bc plane, 3.3 + 3.1i along b and 7.2 + 9.0i at 4° from c. Depending on the polarisation, the reflectance runs from 17 to 34%, a contrast of 18 points by the unrounded values.", "Between 0.5 and 5 eV, a small sphere of it in water absorbs with its most prominent peak at 4.60 eV, where its cross-section for each volume is 35 μm² per μm³ and ε is 2.2 + 3.8i for the polarisation that absorbs most. The sphere's plasmon needs ε₁ near −3.5 and a small ε₂.", "From 0.47 eV to 0.99 eV the crystal is hyperbolic: ε₁ is negative for one polarisation and positive for another, and in both larger in size than ε₂. The loss matters least at 0.60 eV, where ε is −21 + 5.1i along b and 5.2 + 1.1i at 25° from c. Its lower end is set by the positive ε₁, and just beyond it ε is 2.3 + 2.5i nearly perpendicular to the ab plane. Its upper end is set by the negative ε₁, and just beyond it ε is −2.3 + 2.5i along b."]}, "run_times": {"this_property": ["r²SCAN+rVV10 single point with independent-particle optics (10 atoms, 200 k-points, 100-point k-mesh for the optics, 182 bands, k·p interpolation between the k-points): 57 s on 16 vCPUs (Intel Xeon)."]}}